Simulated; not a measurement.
{"material": "amorphous Al₈₄Zr₁₆ oxide", "nominal_atomic_percent": {"Al": 32.56, "O": 61.24, "Zr": 6.2}, "how_its_cells_were_made": "The learned potential PET-MAD-S 1.6 cooled 6 melts of about 98 atoms (starting temperature 2900 to 3500 K) at 65 to 76 K/ps, with its pressure corrected to DFT's, to 45% of their starting temperature, and then to 300 K in a few ps. VASP, in r²SCAN+rVV10 without spin, then relaxed each glass's atoms and volume at 0 K. Springs kept the hot anions from pairing. So fast a quench leaves more disorder than a real glass has, and the composition may really crystallise or unmix.", "cell": "Number 5 of 6. One cell's values scatter about the glass's.", "atoms_in_the_cell": {"Al": 32, "O": 60, "Zr": 6}, "structure": {"method": "A learned potential's quench, last relaxed in r²SCAN+rVV10 by our DFT code.", "cubic_cell_side_angstrom": 10.177, "positions_angstrom": {"Al": [[8.68, 6.67, 6.16], [0.13, 3.64, 5.55], [6.72, 10.06, 7.6], [2.93, 8.22, 1.56], [3.04, 3.14, 6.8], [9.88, 8.02, 1.69], [4.13, 5.18, 8.8], [9.64, 9.73, 9.16], [2.06, 9.57, 7.11], [9.49, 5.44, 2.8], [9.02, 2.53, 0.38], [7.63, 9.62, 3.47], [1.11, 4.77, 10.16], [3.55, 7.98, 8.71], [0.61, 0.35, 1.72], [6.21, 2.43, 6.54], [0.17, 8.74, 4.54], [6.45, 7.48, 8.46], [1.36, 1.65, 9.24], [4.07, 5.67, 5.48], [1.86, 6.78, 3.77], [0.86, 3.31, 2.59], [6.13, 7.55, 5.34], [2.06, 1.16, 4.8], [8.73, 6.64, 9.72], [7.19, 4.94, 4.77], [8.05, 2.62, 3.39], [4.16, 1.01, 8.79], [6.89, 7.02, 1.52], [1.37, 6.43, 6.67], [4.83, 2.97, 4.18], [6.64, 3.37, 9.43]], "O": [[4.55, 2.73, 6.01], [7.32, 1.89, 0.05], [8.13, 6.6, 7.87], [4.34, 7.48, 5.16], [0.06, 7.44, 5.96], [0.79, 10.15, 5.65], [9.23, 2.3, 4.72], [5.17, 4.2, 9.84], [4.66, 1.04, 0.31], [9.68, 0.78, 0.24], [0.69, 4.83, 6.94], [7.69, 6.86, 4.72], [5.0, 2.98, 2.32], [1.39, 1.34, 3.1], [7.03, 8.75, 1.91], [4.8, 6.77, 8.28], [3.81, 7.87, 0.18], [0.46, 4.4, 3.95], [5.69, 6.04, 2.23], [7.25, 1.06, 2.76], [5.85, 5.67, 5.72], [3.83, 9.57, 2.34], [2.5, 3.41, 1.91], [8.69, 9.39, 4.9], [2.79, 5.18, 9.95], [10.16, 5.75, 9.23], [6.6, 3.14, 4.7], [1.76, 2.68, 5.66], [4.07, 4.58, 4.02], [8.49, 10.06, 7.92], [3.78, 1.44, 3.96], [1.29, 8.8, 1.35], [0.43, 4.82, 1.57], [9.53, 9.5, 2.66], [3.14, 0.1, 5.87], [6.96, 6.76, 9.98], [3.5, 9.67, 8.29], [5.65, 1.33, 7.99], [7.03, 3.53, 7.7], [7.09, 0.95, 6.12], [9.69, 2.58, 7.16], [2.86, 2.18, 8.34], [0.92, 0.17, 8.29], [9.41, 8.26, 10.04], [8.68, 6.61, 1.56], [2.14, 7.75, 7.59], [6.42, 8.41, 6.91], [2.89, 6.6, 2.38], [1.98, 8.54, 4.1], [1.95, 1.08, 0.6], [3.51, 4.81, 7.16], [2.3, 6.04, 5.25], [0.43, 3.13, 9.61], [6.41, 9.26, 9.28], [6.08, 9.09, 4.31], [8.22, 4.09, 9.9], [8.03, 4.49, 3.24], [0.14, 7.04, 3.29], [8.65, 4.84, 5.91], [9.44, 2.55, 2.09]], "Zr": [[4.06, 9.3, 4.34], [4.16, 4.88, 1.86], [3.46, 1.59, 1.93], [9.08, 4.3, 7.97], [9.11, 0.86, 6.16], [6.45, 0.23, 0.79]]}}, "density": {"method": "The volume that VASP's r²SCAN+rVV10 gave after the learned potential's quench.", "known_error": "It was 4% from the measured density (root mean square) in 45 oxide glasses and dense films.", "g_per_cm3": 3.73}, "thermal_conductivity": {"method": "Calculated by the harmonic theory of Allen and Feldman, in r²SCAN+rVV10 without spin, by our plane-wave PAW DFT code. That relaxed the cell's atoms again at its volume, to 0.003 eV/Å, and found its force constants by perturbation theory, at 500 eV and Γ. They were interpolated to 4×4×4 wavevectors, with the long-ranged forces of the Born charges. A mode's diffusivity sums its couplings to the others by the heat flux, and we gave that sum's delta function a Gaussian's standard deviation of 1.5 meV, which is four spacings of the lower half of the modes. The modes have Bose–Einstein statistics, and the structure is frozen at every temperature. Anharmonicity, the long free paths of sound waves, any electrons' heat and a film's interfaces are left out.", "known_error": "It usually reads low, and it failed its check on films. For about 55 bulk oxide glasses at room temperature, it gave a median 0.8 of the measured value, and 0.65 to 1.1 for eight in ten. About a quarter of those were measured as diffusivities, which we multiplied by our own heat capacities. For 19 oxide and nitride films the median was 0.8 too, but that range was 0.5 to 1.6, and it predicted the changes between one laboratory's films no better than assuming none. In–Zn and In–Ga–Zn oxides read 0.45 to 0.75, and no oxide of Hf or Zr could be checked. Other temperatures are nearly unchecked, and the cold values can be much lower still, as Si₃N₄'s was at 100 K.", "at_300_k_w_per_m_k": 1.38, "along_x_y_and_z_at_300_k_w_per_m_k": [1.39, 1.41, 1.35], "by_temperature_w_per_m_k": {"100 K": 0.513, "150 K": 0.823, "200 K": 1.07, "250 K": 1.25, "300 K": 1.38, "400 K": 1.56, "500 K": 1.65, "600 K": 1.71}}, "dielectric_response": {"method": "Perturbation theory in r²SCAN+rVV10 by our DFT code, on a shifted 2×2×2 mesh, with the ions' part from the harmonic modes at Γ. One soft mode can dominate that part in a cell.", "known_error": "These weren't themselves checked against measurements. In 356 oxide cells both constants were a median 2% above those of a method in VASP, whose static constant erred by about 25% against measured oxides. That one was 1.6 to 1.8 times too high for five of nine films with much La or Zr, and only 0.4 to 0.6 of the four highest measured constants, those of Nb₂O₅, SrTa₂O₆, LaLuO₃ and a bismuth borate.", "electronic_dielectric_constant": 3.22, "static_dielectric_constant": 10.5, "mean_born_charges_e": {"Al": 2.86, "O": -1.99, "Zr": 4.63}}, "run_times": ["r²SCAN+rVV10 relaxation, perturbation theory with a field and Allen–Feldman sums in our DFT code (98 atoms): 295 s on 16 vCPUs (AMD EPYC)."]}